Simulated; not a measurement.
{"film": "amorphous In–Ga oxide (In:Ga = 1:5)", "defect": "none", "method": "Plane-wave PAW DFT in VASP 6.6.1, with the potentials In_d, Ga_d_GW, Zn, O and H, at 450 eV, in a periodic amorphous cell of about 72 metal atoms, made self-consistent at the one k-point (¼, ¼, ¼). Each run begins with a rough one in PBEsol, which in a charged cell gives a BRMIX warning, as it starts from neutral atoms. Every run is a single point at a structure that r²SCAN relaxed in our DFT code, in a cell that a learned potential had quenched. r²SCAN and LAK are meta-GGAs, and HSE06 is a screened hybrid. A quadrupole coupling, as NMR sees it, is C_Q = eQV_zz/h, where V_zz is the largest principal value in size of the electric field gradient at the nucleus, with the atoms at rest and no spin. η is that tensor's asymmetry, from 0 to 1, and near 1 the sign of C_Q means little. Q is 2.85783 for ²H, −25.58 for ¹⁷O, 772 for ¹¹⁵In, 107 for ⁷¹Ga and 122 for ⁶⁷Zn, in mb (Pyykkö, Mol. Phys. 116, 1328, 2018), the last good to 8%. The cores are frozen, so their polarisation is left out. Semicore r²SCAN frees the s and p shells under the metals' d shells, with their _sv_GW potentials at 520 eV. In, Ga and Zn count as bonded to O within 2.65, 2.35 and 2.5 Å, and to H within 2.45, 2.2 and 2.25, and H to O within 1.3.", "film's_making": "The film is modelled by 8 cubic, periodic and stoichiometric cells of 180 atoms, with no surface and no hydrogen of their own. A learned potential cooled each from a melt, at 10 K/ps from 1,900 to 700 K, at no pressure. r²SCAN relaxed the cells to zero pressure, though a cube keeps a shear stress of about 1 GPa, and aged them: it put a vacancy (neutral, and +2) or a proton at each O, or a hydride beside each metal atom, relaxed, undid that and relaxed again, and kept any form that was over 0.04 eV lower with no O–O or metal–metal bond. A wider search can still find lower ones. A sputtered or ALD film isn't made so, and its structure may differ.", "known_errors": "Against PySCF's r²SCAN with all electrons in 11 small molecules, the gradients at In, Ga and Zn were on average 10 to 12% too small with the usual potentials, and 2 to 4% with semicore ones, which free the next s and p shells. With either they were about 4% too small at O, and 3% too large at H. In four cells of amorphous InGaZnO₄, semicore potentials raised In's by 10%, Ga's by 9% and Zn's by 4%. No value here is corrected for that. In five defects' cells with the usual potentials, a cutoff of 600 eV or four k-points moved an element's in r²SCAN by under 1% on average. No larger cell was tried, and no second code has repeated a film.", "lab_check": "Against seven measured couplings of Zn, Ga and O in crystalline oxides and hydroxides, r²SCAN's median miss was 20%, which misses our bar of 15%, LAK's 20% and HSE06's 18%. r²SCAN's were 20 to 26% too small at three Ga, 43% at the one Zn, and up to 17% too large at three O. With semicore potentials, which we tried afterwards, its median miss was 18%. We found none at In or H, or in a film.", "summary_of": "Quadrupole couplings", "density_g/cm³": 5.5, "cells": 8, "the mean size of ¹¹⁵In's C_Q over a cell's atoms, in MHz": {"values": 8, "mean": {"r²SCAN": 218, "LAK": 216, "HSE06": 229, "semicore r²SCAN": 236}, "standard_deviation": {"r²SCAN": 22, "LAK": 22, "HSE06": 23, "semicore r²SCAN": 23}, "least": {"r²SCAN": 178, "LAK": 176, "HSE06": 187, "semicore r²SCAN": 193}, "most": {"r²SCAN": 244, "LAK": 241, "HSE06": 255, "semicore r²SCAN": 262}}, "the mean size of ¹⁷O's C_Q over a cell's atoms, in MHz": {"values": 8, "mean": {"r²SCAN": 4.92, "LAK": 4.62, "HSE06": 5.1, "semicore r²SCAN": 4.94}, "standard_deviation": {"r²SCAN": 0.18, "LAK": 0.17, "HSE06": 0.19, "semicore r²SCAN": 0.18}, "least": {"r²SCAN": 4.78, "LAK": 4.49, "HSE06": 4.94, "semicore r²SCAN": 4.79}, "most": {"r²SCAN": 5.23, "LAK": 4.9, "HSE06": 5.42, "semicore r²SCAN": 5.25}}, "the mean size of ⁷¹Ga's C_Q over a cell's atoms, in MHz": {"values": 8, "mean": {"r²SCAN": 16.9, "LAK": 16.9, "HSE06": 17.5, "semicore r²SCAN": 18.3}, "standard_deviation": {"r²SCAN": 0.9, "LAK": 0.9, "HSE06": 0.9, "semicore r²SCAN": 1.0}, "least": {"r²SCAN": 15.8, "LAK": 15.8, "HSE06": 16.4, "semicore r²SCAN": 17.1}, "most": {"r²SCAN": 18.6, "LAK": 18.7, "HSE06": 19.3, "semicore r²SCAN": 20.2}}}